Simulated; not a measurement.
{"molecule": "BaS", "what": "The cross section and rate for the ionisation of barium monosulfide by electrons, with its polarisability, in the gas", "formula": "BaS", "about": "Each species is calculated as one molecule in vacuum, in its lowest form found. Molecules are chosen to fill series, and some have never been made.", "series": ["The ions of MS, in the gas"], "method": {"structure": "The lowest form found of the neutral, a singlet, from starts that the learned potential OrbMol-v2 proposed. It was relaxed in ωB97X-D3(BJ), in PySCF.", "cross_section": "The binary-encounter-Bethe (BEB) model of Kim and Rudd (Phys. Rev. A 50, 3954), a formula with no fitted constant, on the binding and kinetic energies of Hartree–Fock orbitals from PySCF 2.15.1. Those are in def2-TZVP. The level with the largest share (91%) of the orbital that ωB97X-D3(BJ)'s ion lacks is moved to ωB97M-V's vertical ionisation energy, as is any that lies above that, and the others keep Hartree–Fock's energies, which are often too deep. The rates depend strongly on those levels, so they're rougher than the peak. It's the total over all the ions that a collision gives, but leaves out excitation followed by autoionisation. Orbitals of like energies are listed together. Atoms beyond Ne have that basis uncontracted, and SBKJC core potentials, after Huo and Kim (Chem. Phys. Lett. 319, 576). Ionisation from those cores is left out. Ba's 5p shell would add 12% to BaF2's peak.", "on_G₀W₀'s_levels": "The same sum, on ωB97X-D3(BJ)'s orbitals in that basis, with their binding energies from PySCF's G₀W₀ (density-fitted, by analytic continuation), and with no level moved. Each estimates a band of the photoelectron spectrum, without spin–orbit coupling, though beyond about 20 eV a real band often breaks up into satellites. Levels that DFT puts deeper than 40 eV only keep DFT's energies, and are marked so. A level's make-up is Löwdin's, in the free atoms' orbitals.", "dipole_and_polarisability": "ωB97M-V without its VV10 term, in PySCF, with all electrons in x2c-TZVPPall and diffuse functions. The polarisability is the electronic part alone, from the dipole in small static fields."}, "checks_against_measurements": ["On 13 measured peak cross sections of main-group molecules (etchants, CO2 and halides of Si, Ga, Ge and Sn), BEB on Hartree–Fock's levels is off by a mean of 1.54 Å² (20.6%), and it misses the limits that were set beforehand (20% in values, 50% in their differences, and 85% of those with the right sign). Its mean signed error is -9.8%, and its largest is 3.71 Å². Its differences between related molecules are 38% off, and 10 of the 11 that are clearly not zero have the right sign. On those 13, BEB on G₀W₀'s levels is off by 22.7%, and misses the limits too. On 7 more (alcohols, oxides of nitrogen and C2H2), which are too few to judge, the two are off by 12.5% and 20.6%, or 16.1% and 19.5% with a rough value for SiMe4.", "The rates, and the cross sections away from the peak, aren't checked.", "On 240 measured photoelectron bands up to 20 eV, of 50 small closed-shell molecules with no metal (matched in order), G₀W₀ is off by a mean of 0.24 eV (1.6%) and at most 1.0 eV, which passes the limit of 3% that was set beforehand. On 58 measured first bands of closed shells, many with heavy atoms, G₀W₀ is off by a mean of 0.15 eV (1.3%) and at most 0.5 eV, which passes the limit of 3% that was set beforehand. Radicals' aren't checked.", "On 16 measured polarisabilities (of hydrides, halides, three metallocenes and OsO4), ωB97M-V is off by a mean of 0.31 Å³ (3.6%), which passes the limit of 6% that was set beforehand, as do its trends. It had no case like this one, so this counts as unchecked."], "vertical_ionisation_energy_eV": {"ωB97M-V": 6.49, "PBE0-D3(BJ)": 6.64, "r²SCAN-D4": 6.65, "B2GP-PLYP-D3(BJ)": 6.57, "CCSD(T)": 6.6}, "Hartree–Fock_orbitals_[binding_eV,kinetic_eV,electrons]": [[6.2, 15.0, 4, "moved to the ionisation energy"], [6.2, 17.8, 2, "moved to the ionisation energy"], [19.3, 11.6, 2]], "BEB_cross_section_Å²": {"8 eV": 2.59, "10 eV": 5.68, "12 eV": 8.07, "15 eV": 10.5, "20 eV": 12.9, "30 eV": 14.6, "50 eV": 14.3, "70 eV": 13.0, "100 eV": 11.2, "200 eV": 7.5, "500 eV": 3.89, "1000 eV": 2.24}, "its_peak": {"eV": 36, "Å²": 14.8}, "BEB_rate_coefficient_for_Maxwellian_electrons_m³_per_s": {"kT = 2 eV": {"value": 5.8e-15, "with_the_methods'_highest_and_lowest_ionisation_energies": [5.2e-15, 5.8e-15]}, "kT = 3 eV": {"value": 2.2e-14, "with_the_methods'_highest_and_lowest_ionisation_energies": [2e-14, 2.2e-14]}, "kT = 5 eV": {"value": 7.2e-14, "with_the_methods'_highest_and_lowest_ionisation_energies": [6.8e-14, 7.2e-14]}, "kT = 10 eV": {"value": 2e-13, "with_the_methods'_highest_and_lowest_ionisation_energies": [1.9e-13, 2e-13]}}, "on_G₀W₀'s_levels": {"G₀W₀_levels_[binding_eV,kinetic_eV,electrons,make-up]": [[5.9, 17.9, 2, "82% S 3p"], [6.0, 15.3, 4, "92% S 3p"], [15.7, 11.7, 2, "95% S 3s"]], "BEB_cross_section_Å²": {"8 eV": 4.32, "10 eV": 7.8, "12 eV": 10.4, "15 eV": 13.0, "20 eV": 15.6, "30 eV": 17.3, "50 eV": 16.6, "70 eV": 14.9, "100 eV": 12.8, "200 eV": 8.51, "500 eV": 4.38, "1000 eV": 2.51}, "its_peak": {"eV": 34, "Å²": 17.4}, "BEB_rate_coefficient_for_Maxwellian_electrons_m³_per_s": {"kT = 2 eV": 8.9e-15, "kT = 3 eV": 3.1e-14, "kT = 5 eV": 9.4e-14, "kT = 10 eV": 2.4e-13}, "agreement": "Its first level, at 5.88 eV, is 9% below ωB97M-V's vertical ionisation energy. Its peak is 18% above that on Hartree–Fock's levels, and its rate at kT = 3 eV is 39% above theirs."}, "in_ωB97M-V": {"dipole_moment_D": 11.35, "mean_polarisability_Å³": 12.5}, "atoms_in_ωB97X-D3(BJ)_Å": "Ba 0.000 0.000 0.000; S -2.032 0.657 1.231", "run_times": ["ωB97X-D3(BJ) relaxations of a neutral species, with its vibrations, and its single points in four functionals and with spin–orbit coupling, and its ions at that structure, its Hartree–Fock orbitals and its dipole in small fields, in PySCF (2 atoms): 110 s on 4 vCPUs (Intel Xeon).", "ωB97X-D3(BJ) single points of a neutral and its cation, with the neutral's Hartree–Fock orbitals and G0W0 levels, in PySCF (2 atoms): 15 s on 4 vCPUs (AMD EPYC)."]}